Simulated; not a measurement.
{"material": "amorphous Si₇₉B₁₃Mg₈ oxynitride with 59% N", "nominal_atomic_percent": {"B": 5.34, "Mg": 3.29, "N": 34.74, "O": 24.14, "Si": 32.48}, "how_its_cells_were_made": "The learned potential PET-MAD-S 1.6 cooled 6 melts of about 100 atoms (starting temperature 4000 to 4200 K) at 110 to 120 K/ps, with its pressure corrected to DFT's, to 45% of their starting temperature, and then to 300 K in a few ps. VASP, in r²SCAN+rVV10 without spin, then relaxed each glass's atoms and volume at 0 K. Springs kept the hot anions from pairing. So fast a quench leaves more disorder than a real glass has, and the composition may really crystallise or unmix.", "cell": "Number 5 of 6. One cell's values scatter about the glass's.", "atoms_in_the_cell": {"B": 5, "Mg": 3, "N": 35, "O": 24, "Si": 33}, "structure": {"method": "A learned potential's quench, last relaxed in r²SCAN+rVV10 by our DFT code.", "cubic_cell_side_angstrom": 10.554, "positions_angstrom": {"B": [[9.0, 3.31, 7.96], [6.11, 7.84, 4.99], [9.51, 9.77, 10.14], [4.14, 5.79, 5.49], [7.91, 3.05, 1.14]], "Mg": [[8.09, 9.49, 5.13], [7.58, 9.43, 8.37], [7.61, 7.93, 0.56]], "N": [[1.56, 0.59, 7.81], [2.6, 3.26, 6.93], [4.35, 7.88, 2.32], [1.94, 3.31, 1.43], [5.17, 3.01, 8.38], [4.31, 2.59, 2.86], [10.25, 2.62, 7.61], [6.4, 5.34, 8.6], [1.39, 9.18, 2.65], [2.06, 3.48, 9.22], [3.63, 1.22, 9.04], [5.43, 6.51, 5.1], [5.89, 0.98, 10.4], [0.13, 4.99, 0.03], [7.91, 1.69, 1.7], [4.28, 5.02, 2.07], [6.6, 4.1, 6.03], [3.68, 9.38, 9.52], [7.02, 8.14, 3.77], [8.98, 4.61, 8.56], [3.35, 9.55, 6.54], [6.08, 8.96, 5.79], [4.54, 6.77, 10.31], [7.15, 3.49, 10.55], [0.76, 5.28, 7.63], [1.22, 10.06, 5.21], [4.0, 4.47, 4.87], [9.32, 0.06, 3.77], [1.02, 7.89, 6.81], [8.16, 10.07, 10.28], [8.66, 4.14, 1.87], [8.26, 5.7, 4.35], [3.38, 1.51, 5.25], [10.13, 10.03, 8.82], [4.31, 10.06, 3.35]], "O": [[7.73, 2.76, 7.93], [4.37, 3.21, 0.15], [1.61, 3.29, 4.24], [4.88, 7.59, 7.76], [2.07, 7.91, 0.5], [9.32, 6.77, 2.12], [8.87, 8.88, 6.89], [2.45, 6.94, 8.79], [8.52, 2.74, 4.1], [6.84, 7.9, 9.34], [6.57, 9.68, 1.69], [9.75, 8.18, 4.21], [3.14, 6.2, 6.35], [2.71, 7.88, 4.47], [6.5, 6.67, 1.57], [6.45, 4.33, 3.54], [10.14, 9.06, 0.6], [0.11, 2.01, 10.07], [9.99, 7.3, 8.81], [1.64, 10.49, 0.1], [5.71, 10.16, 8.02], [10.44, 2.13, 2.47], [2.23, 1.1, 2.89], [8.35, 6.05, 10.52]], "Si": [[1.17, 9.18, 0.97], [2.09, 8.67, 5.75], [6.42, 3.83, 7.58], [1.01, 3.4, 10.54], [0.1, 1.17, 8.56], [1.39, 2.47, 2.83], [4.92, 9.04, 7.0], [6.69, 5.35, 5.07], [8.58, 7.2, 3.56], [3.62, 3.54, 1.5], [3.46, 2.81, 8.43], [3.71, 1.1, 3.58], [9.05, 1.54, 3.07], [2.38, 0.42, 6.23], [4.83, 4.13, 3.43], [8.15, 4.18, 3.48], [1.16, 3.64, 7.73], [10.25, 5.67, 8.94], [5.64, 8.96, 2.81], [7.2, 0.38, 0.78], [0.15, 9.62, 3.89], [2.91, 3.18, 5.29], [3.24, 7.76, 9.92], [3.07, 8.75, 3.12], [7.65, 4.88, 9.61], [10.23, 8.55, 7.73], [5.68, 6.85, 8.98], [5.72, 2.65, 10.0], [9.4, 5.47, 1.1], [4.93, 6.5, 1.43], [2.46, 0.05, 9.24], [4.86, 0.1, 9.34], [1.9, 6.5, 7.36]]}}, "density": {"method": "The volume that VASP's r²SCAN+rVV10 gave after the learned potential's quench.", "known_error": "It was 4% from the measured density (root mean square) in 45 oxide glasses and dense films.", "g_per_cm3": 2.72}, "thermal_conductivity": {"method": "Calculated by the harmonic theory of Allen and Feldman, in r²SCAN+rVV10 without spin, by our plane-wave PAW DFT code. That relaxed the cell's atoms again at its volume, to 0.003 eV/Å, and found its force constants by perturbation theory, at 500 eV and Γ. They were interpolated to 4×4×4 wavevectors, with the long-ranged forces of the Born charges. A mode's diffusivity sums its couplings to the others by the heat flux, and we gave that sum's delta function a Gaussian's standard deviation of 1.8 meV, which is four spacings of the lower half of the modes. The modes have Bose–Einstein statistics, and the structure is frozen at every temperature. Anharmonicity, the long free paths of sound waves, any electrons' heat and a film's interfaces are left out.", "known_error": "It usually reads low, and it failed its check on films. For about 55 bulk oxide glasses at room temperature, it gave a median 0.8 of the measured value, and 0.65 to 1.1 for eight in ten. About a quarter of those were measured as diffusivities, which we multiplied by our own heat capacities. For 19 oxide and nitride films the median was 0.8 too, but that range was 0.5 to 1.6, and it predicted the changes between one laboratory's films no better than assuming none. In–Zn and In–Ga–Zn oxides read 0.45 to 0.75, and no oxide of Hf or Zr could be checked. Other temperatures are nearly unchecked, and the cold values can be much lower still, as Si₃N₄'s was at 100 K.", "cautions": ["Some of these results are doubtful; see the notes after them."], "at_300_k_w_per_m_k": 1.18, "along_x_y_and_z_at_300_k_w_per_m_k": [1.25, 1.14, 1.15], "by_temperature_w_per_m_k": {"100 K": 0.46, "150 K": 0.723, "200 K": 0.922, "250 K": 1.07, "300 K": 1.18, "400 K": 1.33, "500 K": 1.42, "600 K": 1.48}, "notes_on_the_results": {"cautions": ["In this cell, halving or doubling the Gaussian changes the value at 100 K by 11%."]}}, "dielectric_response": {"method": "Perturbation theory in r²SCAN+rVV10 by our DFT code, on a shifted 2×2×2 mesh, with the ions' part from the harmonic modes at Γ. One soft mode can dominate that part in a cell.", "known_error": "These weren't themselves checked against measurements. In 356 oxide cells both constants were a median 2% above those of a method in VASP, whose static constant erred by about 25% against measured oxides. That one was 1.6 to 1.8 times too high for five of nine films with much La or Zr, and only 0.4 to 0.6 of the four highest measured constants, those of Nb₂O₅, SrTa₂O₆, LaLuO₃ and a bismuth borate.", "electronic_dielectric_constant": 3.26, "static_dielectric_constant": 6.8, "mean_born_charges_e": {"B": 2.04, "Mg": 2.11, "N": -2.21, "O": -1.91, "Si": 3.24}}, "run_times": ["r²SCAN+rVV10 relaxation, perturbation theory with a field and Allen–Feldman sums in our DFT code (100 atoms): 319 s on 16 vCPUs (AMD EPYC)."]}